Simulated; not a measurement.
{"formula": "BiSe2", "space_group": "C2/m", "property": "point defect", "of": {"defect": "Bi vacancy"}, "method": {"name": "r²SCAN+rVV10 supercell at one k-point, searched from several starting structures in PBEsol, corrected for its size, and set against HSE06's band edges", "program": "VASP 6.6.1, with our DFT code for the band edges and the permittivity, and pydefect 0.10.1 for the correction"}, "notes": ["Two or more of the vacancy's holes can bond the anions around it in many ways, and the search began from few of those. In our tests on cations' vacancies a wider one lowered some states by over 1 eV, and changed the stable charges of 25 of 38, mostly by adding a positive one low in the gap. So at the charges that hold that many holes the energy may be too high, and a stable charge or a level may be missing or wrong.", "The remaining notes are on the crystal's structure and ground state.", "A crystal with this formula and space group has been made, but this one began from another, predicted structure, and needn't have the same arrangement of atoms.", "The ground state's two gaps alone don't show whether spin–orbit coupling has inverted the bands.", "Without spin–orbit coupling, the gap in r²SCAN+rVV10 of a compound of Pb, Bi or Po can be far wider than the real one, as it is in PbTe and Bi₂Te₃.", "With spin–orbit coupling a gap in r²SCAN+rVV10 is usually too narrow, unless the bands are inverted, so it needn't be nearer the real one than the gap without."], "caution": "Some of these results are doubtful; see the notes after them.", "values": {"host_band_gap_eV": 0.79, "stable_charges": [1, -1, -3], "further_charges_may_be_stable": true, "transition_levels": [{"charges": "+1/-1", "above_valence_band_eV": 0.59, "below_conduction_band_eV": 0.2}, {"charges": "-1/-3", "above_valence_band_eV": 0.69, "below_conduction_band_eV": 0.11}], "formation_energy_with_fermi_level_at_valence_band_top_eV": {"+3": 0.48, "+1": 0.33, "-1": 1.51, "-3": 2.89}, "formation_energy_with_fermi_level_in_mid_gap_eV": 0.73, "growth_for_these_energies": {"favours_the_defect": "most", "chemical_potentials_from_elements_at_0_K_eV": {"Bi": -1.1}, "in_equilibrium_with": ["the phases into which the crystal would decompose, in its place", "elemental Se", "solid Bi₂Se₃ from the Materials Project"]}}, "structure": {"cell": {"a": 10.944, "b": 4.174, "c": 9.276, "beta": 127.7}, "sites": [["Bi", "4i", 0.0419, 0, 0.3251], ["Se", "4i", 0.3126, 0, 0.3795], ["Se", "4i", 0.4181, 0, 0.0426]], "relaxed_in": "r²SCAN+rVV10", "starting_structure": "a calculated one from the Alexandria database"}, "ground_state": {"method": "r²SCAN+rVV10", "program": "our DFT code", "energy_above_hull_meV_per_atom": 41, "magnetic_order": "none"}, "notes_on_the_results": {"notes": ["Charges from +3 to −3 were calculated, in a supercell of 48 atoms whose images lie 10.9 Å apart. There, at one mean-value k-point, away from Γ, VASP relaxed a range of defect structures with PBEsol, and then, with r²SCAN+rVV10, the best at each charge that the defect held. A relaxation stops, often at its first step in the second functional, once it is predicted to gain under 4 meV more in the first or 8 meV in the second, and that gain is counted. One that runs out of steps may have up to 50 meV left. The size correction (after Kumagai and Oba) uses a static permittivity of 16 to 101 by axis, from our DFT code's perturbation theory with r²SCAN. That functional gives this crystal a direct gap of only 0.54 eV, so the permittivity is a rough one, from a coarse k-mesh that avoids the points of high symmetry.", "Aligned by the mean electrostatic potential, HSE06's valence-band top lies 0.18 eV below r²SCAN+rVV10's, and its conduction-band bottom 0.11 eV above r²SCAN+rVV10's, whose gap is 0.50 eV with the supercell's settings. These values leave out spin–orbit coupling, which narrows the ground state's gap by 0.36 eV. Unless it is said below, a deep level stays put while those edges move, so its depth changes by that edge's shift.", "The level (+1/−1) takes more than one electron at once (negative U), and there the charge 0 lies 0.20 eV higher by a hydrogen-like estimate. The level (−1/−3) is where those two charges cross, but the charge −2 may be stable between them, since its hole might trap itself in so polar a crystal, and no distortion that would trap it was calculated. The charge of −1 may not be stable at all, since the state at a charge of −2 may lie lower.", "At a charge of +1, one Se atom nearby moves 2.2 Å, into the empty site, and then has 4 Se at 2.52 to 2.91 Å. At a charge of −1, one Se atom nearby moves 1.5 Å, and then has 2 Se at 2.39 Å. At a charge of −3, its 5 nearest Se (at first 2.68 to 3.01 Å away) move by up to 0.1 Å outwards and 0.2 Å inwards.", "At a charge of +3 it or the atoms near it can rearrange, but the best such structure that was found misses being stable by 0.15 eV where it comes nearest: one Se atom nearby moves 2.2 Å, into the empty site, and then has 3 Se at 2.40 to 2.79 Å, while one other Se atom moves 1.2 Å towards the site, and 5 atoms have between them formed 4 Se–Se bonds of 2.40 to 2.79 Å.", "These energies put the crystal 41 meV per atom above its competing phases of other formulas, so it is taken as level with them, which narrows the chemical potentials' range or fixes them.", "Not every starting structure settled in the search for a distortion that traps an electron at a charge of +3, so a lower state at a charge of +2 may have been missed. Its structures include those of a second search, for the crystal's doping limits, which chooses its own starting structures and charges. That search found the best at charges of −2 and −3. Each of those new best structures, as PBEsol had it, was also relaxed at the charges beside its own, which gave no clearly lower state in which the defect holds its charge.", "These further numbers aren't settled. A state at a charge of −2 isn't counted, since a carrier might trap itself more deeply. If it is counted, then by r²SCAN+rVV10's own states, at +3, +1, 0, −1, −2 and −3, the metastable (−2/−3) lies 0.13 eV above the valence-band top. A carrier in a wide orbital is counted from its band edge there, and moves with it from r²SCAN to HSE06. The energy of so spread a hole depends on the cell. At its one k-point, the perfect crystal's highest filled level lies 0.15 eV below the valence-band top. At a charge of +2 the search for a trapped electron found one that is bound by 0.50 eV, but its level reached the gap's other edge, where this method can't follow it. The distortion that traps the electron costs 0.27 eV, so that its light would peak at 0.02 eV.", "The level (−1/−3) lies inside r²SCAN's own conduction band, and would leave the gap if it moved with that edge to HSE06's. The level (−1/−3) lies so near the conduction-band bottom that the charge −3 may not be stable. At a charge of +1 it has in effect become Se on Bi's site beside a vacancy of Se. No barrier to that change was calculated, so a plain vacancy may persist, with other levels. Only the nearest neighbours are listed, so longer bonds may be left out.", "The remaining notes are on the crystal's structure and ground state.", "Another structure of this formula, one from the Materials Project in space group C2/m too but with its atoms arranged differently, lies 26 meV per atom below the crystal."], "on_the_method": {"known_error": "This sort of defect wasn't checked systematically, but donors' levels deeper than 0.1 eV were 0.4 eV from measured ones on average, and anion vacancies' 0.6 eV; formation energies were 0.5 eV off for Schottky and Frenkel pairs, nearly all in halides, and a like calculation of neutral oxygen vacancies was 0.8 eV off."}}, "run_times": {"this_property": ["Our DFT code, r²SCAN single point, 2 runs (6 atoms): 7 s (72 k-points) and 15 s (240 k-points) on 4 vCPUs (AMD EPYC).", "Our DFT code, r²SCAN single point with band energies (6 atoms, 160 k-points, bands at 226 k-points): 12 s on 16 vCPUs (AMD EPYC).", "Our DFT code, r²SCAN single point with band energies, 2 runs (6 atoms, 160 k-points): 14 s (bands at 60 k-points) and 18 s (bands at 101 k-points) on 4 vCPUs (AMD EPYC).", "Our DFT code, HSE06 single point with band energies (6 atoms, 108 k-points, bands at 9 k-points): 2.4 min on 16 vCPUs (Intel Xeon).", "Our DFT code, r²SCAN single point with band energies (6 atoms, 135 k-points, bands at 4 k-points): 14 s on 4 vCPUs (Intel Xeon).", "Our DFT code, r²SCAN DFPT permittivity and Born charges with their ground state (6 atoms, 60 k-points): 2.0 min on 16 vCPUs (Intel Xeon).", "Our DFT code, r²SCAN DFPT Γ-point phonons with their ground state (6 atoms, 60 k-points): 3.4 min on 16 vCPUs (Intel Xeon).", "pydefect, finite-size charge corrections, 41 runs: 2 to 6 s each on 4 vCPUs, summing to 1.9 min.", "A calculation may also rest on runs that weren't added for it.", "Its runs, timed or not, include those on the perfect crystal, and any on an element, but not those behind its hull of competing phases."]}}